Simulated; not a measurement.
{"formula": "La2CuIn3", "space_group": "Pmm2", "property": "orbital make-up of the electronic states", "method": {"name": "r²SCAN, with Löwdin's projections of the states", "program": "our DFT code", "known_error": "In our tests on 61 crystals, our DFT code and VASP agreed within 0.05 eV on a centre and 1 point on a share nine times in ten, but another choice of orbitals often changes a share by 10 to 60% of itself, and typically moves a centre by 0.1 eV, or by 0.3 for an early metal's d and 0.7 for a metal's p."}, "notes": ["Our DFT code projects the states on free atoms' orbitals, made orthogonal by Löwdin's method, and our own script averages over energy, so counts and shares are approximate.", "A shell's centre is the mean energy of the middle 80% of its filled states, over all its element's atoms, and its marks are the means around their 10% and 90% points. Its count includes its share of the bonds, so a formally empty shell has one too.", "Energies are from the Fermi level, and states are counted down to −12 eV, or −17 for La 5d, In 5s and In 5p. A shell may have gaps between its marks, so its centre is a mean and needn't be a level. Weight in a distant band can pull a mark far out, and the centre too.", "Densities of states are of both spins, and are converged to about 5%, except beside narrow peaks and in dips. Those at the Fermi level are averaged over about 0.1 eV, so beside a steep edge they take in its tail.", "The rest of the states lies in shells that aren't named, such as most elements' outer s, or in no orbital, as between the atoms. Most metals' empty p shells aren't projected on, so their neighbours' counts and shares take in part of that weight.", "The d shell of La is wide enough to take in part of the neighbours' states, so its weight in the filled states and at the Fermi level can be too high.", "The f shell of La is empty in the free atom, so its count is mixed in from other states, and its weight in the filled states and at the Fermi level depends much on the projection.", "These states are calculated without spin–orbit coupling, which would split In 5p."], "caution": "The crystal's structure or ground state is in some doubt; see the notes after the results.", "values": {"filled_shells": {"La 5d": {"electrons_per_atom": 2.1, "centre_eV": -1.92, "lower_mark_eV": -5.7, "upper_mark_eV": -0.2}, "La 4f": {"electrons_per_atom": 0.1, "centre_eV": -1.32, "lower_mark_eV": -3.8, "upper_mark_eV": -0.2}, "Cu 3d": {"electrons_per_atom": 9.7, "centre_eV": -2.9, "lower_mark_eV": -3.2, "upper_mark_eV": -2.5}, "In 5s": {"electrons_per_atom": 1.1, "centre_eV": -5.77, "lower_mark_eV": -7.4, "upper_mark_eV": -2.8}, "In 5p": {"electrons_per_atom": 2.2, "centre_eV": -2.03, "lower_mark_eV": -5.4, "upper_mark_eV": -0.5}}, "states_at_the_fermi_level_per_eV_per_atom": 0.59, "mean_states_per_eV_per_atom_in_ranges_from_the_fermi_level": {"−1.5 to 0 eV": 0.67, "−0.3 to 0 eV": 0.61, "0 to 0.3 eV": 0.64, "0 to 1.5 eV": 0.62}, "shares_at_the_fermi_level_percent": {"La 5d": 56, "In 5p": 29, "La 4f": 4, "Cu 3d": 3, "In 5s": 1, "the rest": 7}, "states_at_the_fermi_level_per_eV_per_atom_of_its_element": {"La 5d": 1.0, "La 4f": 0.075, "Cu 3d": 0.096, "In 5s": 0.013, "In 5p": 0.34}}, "structure": {"cell": {"a": 3.978, "b": 4.818, "c": 8.38}, "sites": [["La", "1a", 0, 0, 0], ["La", "1b", 0, 0.5, 0.4822], ["Cu", "1c", 0.5, 0, 0.3168], ["In", "1c", 0.5, 0, 0.6373], ["In", "1d", 0.5, 0.5, 0.1704], ["In", "1d", 0.5, 0.5, 0.8244]], "relaxed_in": "r²SCAN", "starting_structure": "a calculated one from the Alexandria database"}, "ground_state": {"method": "r²SCAN", "program": "our DFT code", "energy_above_hull_meV_per_atom": 28, "magnetic_order": "ferromagnetic", "kind_of_order_is_decided_in_this_method": false}, "notes_on_the_results": {"notes": ["Within 1.5 eV of the Fermi level the density of states, per eV and atom and averaged over about 0.1 eV, is highest (1.31) at the upper end of that range. Within 1.5 eV of the Fermi level it is lowest (0.42) at +1.05 eV.", "The remaining notes are on the crystal's structure and ground state.", "The magnetic order is undecided, since the lowest states are too close to rank with confidence. DFT often gives a metal weak moments that the real one lacks, so this one's may not be real."]}, "run_times": {"this_property": ["Our DFT code, r²SCAN single point with density of states (6 atoms, 360 k-points, 1,904-point k-mesh for the density of states, spin-polarised): 77 s on 16 vCPUs (AMD EPYC)."]}}